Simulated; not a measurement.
{"formula": "Rb3Bi2PuS6", "space_group": "C2/m", "property": "altermagnetism and spin splitting", "method": {"name": "r²SCAN+rVV10", "program": "dft", "known_error": "Its classing of a given order agreed with a second analysis for all 137 antiferromagnets in our tests, so it is as sure as the calculated order and structure."}, "notes": ["These values belong to the calculated collinear order, which may well not be the real one, and another order would have others.", "The values leave out spin–orbit coupling.", "The remaining notes are on the crystal's structure and ground state.", "A partly filled 5f shell has several states in r²SCAN, and a calculation can end in one that is up to 0.1 eV per atom above the lowest, with another gap and another ranking of the magnetic orders.", "The moments on plutonium are the spins alone, without the orbital moment, which opposes the spin and is usually as large or larger. The real moments on plutonium, and their order, may be quite different, or they may vanish. With five 5f electrons plutonium's real moment is about 1 μB at most, and with six it is zero, so a larger spin here doesn't mean a larger real moment.", "r²SCAN puts the filled 5f levels of plutonium too high and the empty ones too low, so the real gap may be much wider than r²SCAN's.", "The ground state's two gaps alone don't show whether spin–orbit coupling has inverted the bands.", "With spin–orbit coupling a gap in r²SCAN+rVV10 is usually too narrow, unless the bands are inverted, so it needn't be nearer the real one than the gap without.", "r²SCAN+rVV10 can choose the wrong magnetic order, or give one to a crystal that really has none."], "structure": {"cell": {"a": 7.202, "b": 12.442, "c": 7.979, "beta": 107.58}, "sites": [["Rb", "2a", 0, 0, 0], ["Rb", "4g", 0, 0.3312, 0], ["Bi", "4h", 0, 0.1665, 0.5], ["Pu", "2d", 0, 0.5, 0.5], ["S", "4i", 0.2354, 0, 0.702], ["S", "8j", 0.2322, 0.3348, 0.6995]], "relaxed_in": "r²SCAN+rVV10", "starting_structure": "a calculated one from the Alexandria database"}, "values": {"is_altermagnet": false, "largest_spin_moment_within_a_sphere_μB": 4.75}, "ground_state": {"method": "r²SCAN+rVV10", "program": "dft", "energy_above_hull_meV_per_atom": 0, "magnetic_order": "antiferromagnetic"}, "notes_on_the_results": {"notes": ["In the calculated order, spins are opposed in 2/3 of the Pu–Pu pairs at 7.19 Å and in none at 7.98 Å. The real crystal's pattern can be another.", "It isn't an altermagnet, since a translation takes one spin's atoms to the other's, which makes the two spins' bands the same at every k-point. None of the orders that were searched is one."]}}